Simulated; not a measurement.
{"formula": "Na2SrBr4", "space_group": "Imma", "property": "refractive index and optical absorption", "method": {"name": "r²SCAN+rVV10 by independent particles, moved to HSE06's gap, without excitons, local fields, phonons or spin–orbit coupling", "program": "dft", "known_error": "In our tests on 54 crystals with direct gaps over 1.2 eV, it missed the refractive index measured below the gap by 3% on average, while Abbe numbers were about a quarter too high, and absorption near the edge was often only half the measured."}, "notes": ["The onsets rest on HSE06's gap, which is too narrow in such halides, and leave out excitons, which lower a real edge and so take back part of that error. In our tests on five, that gap lay from 1.5 eV under the measured edge of absorption to 0.3 above it.", "The remaining notes are on the crystal's structure and ground state.", "The gap of a halide in r²SCAN+rVV10 is typically 25 to 35% too narrow, by our tests."], "caution": "Some of these results are doubtful; see the notes after them.", "structure": {"cell": {"a": 8.527, "b": 9.01, "c": 12.147}, "sites": [["Na", "4c", 0.25, 0.25, 0.25], ["Na", "4e", 0, 0.25, 0.6418], ["Sr", "4a", 0, 0, 0], ["Br", "8h", 0, 0.0233, 0.2473], ["Br", "8i", 0.2403, 0.25, 0.0039]], "relaxed_in": "r²SCAN+rVV10", "starting_structure": "a calculated one from the Alexandria database"}, "values": {"refractive_index_at_long_wavelengths": 1.65, "electronic_permittivity": 2.73, "refractive_index_at_589_nm": 1.68, "refractive_index_at_589_nm_by_polarisation": {"along a": 1.67, "along b": 1.69, "along c": 1.68}, "birefringence_at_long_wavelengths": 0.014, "birefringence_at_589_nm": 0.015, "abbe_number": 36, "onset_of_direct_absorption_at_1_per_μm_eV": 5.57, "onset_above_band_gap_eV": 0.09, "onset_of_direct_absorption_at_10_per_μm_eV": 6.36, "direct_absorption_at_589_nm_per_μm": 0, "efficiency_of_an_ideal_solar_cell_0.5_μm_thick_by_direct_absorption_percent": 0.0}, "ground_state": {"method": "r²SCAN+rVV10", "program": "dft", "energy_above_hull_meV_per_atom": 57, "magnetic_order": "none"}, "notes_on_the_results": {"notes": ["Every transition is moved up by 0.61 eV, which makes the least direct gap 5.48 eV, as in HSE06. That is also its band gap.", "The transition across r²SCAN+rVV10's least direct gap, at Γ, is allowed: its Kane energy 2|p|²/m is 2.33 eV, as a mean over polarisations (7.0 along a, 0.00 along b and 0.00 along c). Another strong transition lies only 0.13 eV higher, and isn't counted.", "Some polarisation reaches 1 per μm at 5.49 eV, and at 5.69 eV all of them do, a spread of 0.20 eV. By axis, it is first reached at 5.49 eV along a, 5.69 eV along b and 5.62 eV along c.", "Up to 12 eV, the mean ε₂, smoothed by 0.1 eV, has peaks of 4.4 at 8.0 eV and 3.8 at 9.7 eV.", "Spin–orbit coupling, which is left out, narrows the least direct gap by 0.13 eV, and may move the onsets by as much."]}, "run_times": {"this_property": ["HSE06 single point with band energies (14 atoms, 16 k-points, bands at 3 k-points): 9 s on 16 vCPUs (AMD EPYC).", "r²SCAN+rVV10 single point with independent-particle optics (14 atoms, 45 k-points, 147 bands, k·p interpolation between the k-points): 1.7 min on 4 vCPUs (Intel Xeon).", "r²SCAN+rVV10 single point with independent-particle optics (14 atoms, 45 k-points, 1 k-point for the optics, 54 empty bands): 54 s on 4 vCPUs (Intel Xeon).", "Together these used 13 vCPU-minutes."]}}